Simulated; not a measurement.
{"title": "A matched pair for the selective deposition of ZrO₂: ZrCl₄, with aniline as the inhibitor, on TiN(100) and on HfO₂", "precursor": "ZrCl₄ [zirconium tetrachloride]", "inhibitor": "aniline", "co-reactant": "H₂O [water]", "series": ["Selective deposition: each precursor, after aniline, on two surfaces. The first is bare TiN(100), and the second is amorphous HfO₂ with 6.7 OH per nm²"], "method": "Plane-wave PAW DFT, on periodic slabs. Learned potentials quenched any glass and proposed the poses and paths, and r²SCAN+rVV10 refined the lowest, so it gives the structures, bond lengths and charges. The other functionals' energies are single points on those structures, with hybrids only where the slab has a gap. A lower pose or path may exist, and only a few sorts of first reaction were searched. On a layer those were up to three sorts at what is left of the surface, and one attack on the inhibitor.", "known_errors": "Such calculations failed our test of whether they predict a measured selectivity. A kinetic rule, which we fixed beforehand, turned their energies into a call of growth on one surface, on the other, or with no selectivity. It was right for 22 of 50 published cases (44%), where always saying “no selectivity” is right for 25. Of the 25 selective cases it got 6 and had 3 backwards, and it called 9 of the other 25 selective. Where all the functionals agreed it was right for 19 of 38. On 24 further cases it got 11, as does that same guess. This tests the slabs, the energies and that rule together, and says nothing of any one energy's accuracy. The simpler comparisons of rates that are given here weren't tested themselves, and neither they nor the methods' agreement should be read as a forecast of whether or where a film grows. Each surface is one small, ideal patch, which is taken to stay as it is. A rate is that of the most reactive site that was found, however scarce, so a face with few such sites can seem as reactive as one with many. Steps, grain boundaries, dirt, later reactions, the precursor's decomposition in the gas and the growth of nuclei are left out, so a ratio of first steps' rates isn't a film's selectivity. This method's transition states missed our check against measurements: r²SCAN+rVV10 put 18 of 19, mostly of small molecules on silicon and metals, lower against the gas than experiments do, and was off by 0.38 eV on average (76% of their mean size, or 3.7 decades in a rate at 250 °C), and rev-vdW-DF2 by 0.30 eV (59%). A second check judged r²SCAN+rVV10's mean errors by pass marks that we fixed beforehand. Its measurements are mostly of small molecules, and its desorptions mostly of weakly bound ones, near 200 K. The 55 free-energy barriers to desorption from metals were 22% off, mostly too high, which passes, but is no better than guessing one value for all (rev-vdW-DF2 was 30% off, mostly too low, and misses). Without Au and Ag r²SCAN+rVV10's error is 32%, which would miss. The 31 on bare oxides and graphite were 18% off, which passes (rev-vdW-DF2 was 29% off, and misses). The 20 prefactors of desorption were 1.5 decades off, mostly too high, which only just passes, but is no better than guessing one value for all. The 16 free-energy barriers to a first reaction on metals were 26% off, mostly too low, which misses (rev-vdW-DF2 was 26% off, mostly too low, and misses). The 14 free-energy barriers to a layer's decomposition on metals were 51% off, mostly too high, which misses, and is no better than guessing one value for all (rev-vdW-DF2 was 50% off, and misses). The worst was four times too high, in a perfect layer that left its fragments no free site, and 3 more layers gave no value. The 10 chances that a precursor reacts at a collision were 4.2 decades off, too high in 8, which misses, and is no better than guessing one value for all (rev-vdW-DF2 was 4.0 decades off, too high in 8, and misses). About half of those references are our estimates from the dose that saturates a face, whereas the calculation is for its best site. The 12 chances that H₂ or CH₄ reacts at a collision with a metal were 1.6 decades off, too high in 12, which passes (rev-vdW-DF2 was 1.0 decades off, too high in 10, and passes). The 43 full layers' densities were 27% off, which misses. On metals the outcome was right for 42 of 43 molecules that react on heating, and 18 of 27 that leave whole, which misses. Another 5 of its slowest cases hadn't ended. No rate was checked for a precursor of Mo, Ru or Hf, on a native oxide, or for any precursor on a layer. ", "definitions": "Energies are electronic ones, in eV, with no zero-point term. A binding energy, a top and a reaction energy count from the surface and the molecule apart, and are negative where they lie lower. A reaction's top is its highest saddle, or what stands in for one, and its products may lie higher still. Its barrier is that top above the whole molecule's bound state, as it's given. No barrier was searched between that state and the gas or a path's start, so the desorption barrier is taken as the binding's size. A reaction's values are those of the site where its path was followed, and its product may lie lower at another. A table of the fastest reaction's rates takes each method's own fastest at each temperature. But on a layer each reaction's way in from the gas was followed too, and gives the top where it's the harder step. A layer's loss counts from the intact layer, with any co-reactant apart. It's that of one of the better-held molecules, so a weaker one may go sooner, and the last ones later. A method that has no value for it is given r²SCAN+rVV10's in the fates. Those and the uptakes are a freshly dosed layer's, before any co-reactant. A star marks what is bound to the surface, and ·H a molecule or ligand that has taken up a hydrogen.", "rates": {"about": "Rates are by transition-state theory, from each named method's energies on r²SCAN+rVV10's structures, with a value for each temperature. The spread is the range of the methods' logarithms. rev-vdW-DF2 and optB88-vdW are close kin, so their agreement shows little. Gases are ideal, with their translation, rigid rotation, symmetry number and spin. Calculated vibrations are r²SCAN+rVV10's harmonic ones, of the whole molecule and of the surface's light atoms that it engages. A small imaginary one counts as real, and any under 50 cm⁻¹ is raised to that. Vibrations from the clean face are r²SCAN+rVV10's harmonic ones for the same sort of state without the inhibitor, so they leave out any entropy that crowding takes. Estimated vibrations come from a rule of ours, which turns a gas's rigid motions into soft vibrations and is fitted to calculated ones, so their prefactors are only typical ones. On 919 calculated states, most of them outside that fit, it misses the free energy's thermal part by 12% on average (about 13-fold in a rate at 280 °C), and by far more with bulky ligands, so it's shifted to match a like calculated state where there is one. Every site is taken to cover 0.2 nm², to match the calculated one, to ignore its neighbours and to trap each molecule that strikes it while it's empty. Desorption follows from that by detailed balance. “At once” marks a constant over kT/h, about 10¹³ s⁻¹, where this theory fails and no spread is given. A reaction's rate is how fast an unreacted site is converted for good, if that were its only reaction. A product can fall back until its by-product leaves, or until a further step uses it up, which is assumed to take a second. Only the time that a site spends unreacted is counted, so a rate can exceed that step's. A layer's group that leaves as a molecule counts as lost only once it's in the gas. An H atom that splits off an arriving molecule on a metal is assumed not to return. The rate includes the wait for a molecule, so it can't exceed the collisions, and methods that all reach that limit may still differ on the barrier. Tunnelling, other conformers and a weakly bound molecule's free gliding are left out, so the spread isn't the whole error. These are single steps on an ideal face, and not rates of growth.", "celsius": [150, 250, 350], "pressures_Pa": {"precursor": 10, "inhibitor": 100, "co-reactant": 100}}, "surfaces": {"TiN(100)": {"is": "bare TiN(100)", "work_function_eV": {"r²SCAN+rVV10": 2.79}}, "HfO₂": {"is": "amorphous HfO₂ with 6.7 OH per nm²", "note": "This is one patch of 1.2 nm² of one glass, whose sites differ from each other and from other patches'.", "slab's_band_edges_from_the_vacuum_eV": {"r²SCAN+rVV10": {"highest_filled": -5.69, "lowest_empty": -1.4}, "HSE06-D3(BJ)": {"highest_filled": -6.39, "lowest_empty": -1.07}}}}, "precursor_on_the_clean_surfaces": {"TiN(100)": {"cell": "1.16 nm², 104 atoms before the gas, 3×3 k-points and 510 eV", "whole_molecule": {"held_by": "1 bond between its Zr and the face's N and 4 bonds between its Cl and the face's Ti", "shortest_distances_Å": {"its Zr to the face's N": 2.06, "its Cl to the face's Ti": 2.57}, "its_most_stretched_bond": "Zr–Cl, by 7%", "bader_charge_of_the_bound_molecule_e": -0.74, "binding_energy_eV": {"r²SCAN+rVV10": -3.87, "rev-vdW-DF2": -3.38, "optB88-vdW": -3.54, "spread": "0.49 eV (13%)"}, "vibrations": "calculated", "desorption": {"log10_prefactor_per_second_at_250_C": 18.5, "log10_rate_constant_per_second": {"r²SCAN+rVV10": [-26.2, -17.6, -11.9], "rev-vdW-DF2": [-20.5, -13.0, -8.0], "optB88-vdW": [-22.3, -14.5, -9.2], "spread": [5.7, 4.6]}}}, "fastest_reaction_by_r²SCAN+rVV10_at_250_C": {"equation": "ZrCl₄ → ZrCl₃* + Cl*", "doubts": ["Some of these results are doubtful; see the notes after them."], "sort": "scission of its Zr–Cl bond", "lengths_at_its_top_Å": {"Zr–Cl, parting": 3.96}, "bader_charge_of_the_gas's_atoms_at_its_end_e": -0.81, "reaction_energy_eV": {"r²SCAN+rVV10": -2.44, "rev-vdW-DF2": -2.03, "optB88-vdW": -2.21, "spread": "0.41 eV (17%)"}, "vibrations": "calculated", "log10_prefactor_per_second_at_250_C": 13.4, "notes_on_the_results": {"doubts": ["By r²SCAN+rVV10 at 250 °C its product mostly falls back, so its rate rests on the assumed further step, and would be higher if that is quicker."]}}}, "HfO₂": {"doubts": ["Some of these results are doubtful; see the notes after them."], "whole_molecule": {"held_by": "2 bonds between its Zr and the face's O, 2 bonds between its Cl and the face's Hf and 3 hydrogen bonds between its Cl and the face's H", "shortest_distances_Å": {"its Zr to the face's O": 1.94, "its Cl to the face's Hf": 2.62, "its Cl to the face's H": 2.07}, "its_most_stretched_bond": "Zr–Cl, by 14%", "bader_charge_of_the_bound_molecule_e": -0.19, "binding_energy_eV": {"r²SCAN+rVV10": -2.75, "rev-vdW-DF2": -2.25, "optB88-vdW": -2.45, "HSE06-D3(BJ)": -2.93, "ωB97M-V": -2.85, "spread": "0.68 eV (25%)"}, "vibrations": "calculated", "desorption": {"log10_prefactor_per_second_at_250_C": 18.9, "log10_rate_constant_per_second": {"r²SCAN+rVV10": [-12.4, -6.4, -2.3], "rev-vdW-DF2": [-6.5, -1.6], "optB88-vdW": [-8.8, 0.1], "HSE06-D3(BJ)": [-14.5, -8.1, -3.8], "ωB97M-V": [-13.6, -7.4, -3.2]}}}, "fastest_reaction_by_r²SCAN+rVV10_at_250_C": {"equation": "O–H* + ZrCl₄ → O–ZrCl₃* + HCl", "sort": "exchange of its Cl with the face's O–H", "lengths_at_its_top_Å": {"O–H, parting": 1.11, "H–Cl, forming": 1.65, "Zr–O, forming": 2.11}, "reaction_energy_with_the_by_product_in_the_gas_eV": {"rev-vdW-DF2": -1.22, "optB88-vdW": -1.37, "HSE06-D3(BJ)": -1.69, "ωB97M-V": -1.67}, "desorption_barrier_of_the_by_product_eV": {"r²SCAN+rVV10": 0.32, "rev-vdW-DF2": 0.28, "optB88-vdW": 0.32, "HSE06-D3(BJ)": 0.33, "ωB97M-V": 0.25, "spread": "0.08 eV (25%)"}, "vibrations": "calculated and estimated", "log10_prefactor_per_second_at_250_C": 12.9, "notes_on_the_results": {"doubts": ["A neighbouring proton served, and at the path's end its group hasn't got the reacting group's own in return."]}}, "other_reactions": [{"equation": "ZrCl₄ → ZrCl₃* + Cl*", "r²SCAN+rVV10": {"reaction_energy_eV": -2.29}, "notes_on_the_results": {"doubts": ["At 250 °C its product mostly falls back."]}}], "notes_on_the_results": {"doubts": ["One of the face's protons moved to, or well towards, another atom under the bound molecule. The binding includes that, and no barrier to it was searched for."]}}}, "inhibitor_on_the_clean_surfaces": {"TiN(100)": {"cell": "1.16 nm², 104 atoms before the gas, 3×3 k-points and 510 eV", "whole_molecule": {"held_by": "1 bond between its N and the face's Ti", "shortest_distances_Å": {"its N to the face's Ti": 2.37}, "bader_charge_of_the_bound_molecule_e": -0.05, "binding_energy_eV": {"r²SCAN+rVV10": -1.35, "rev-vdW-DF2": -1.16, "optB88-vdW": -1.31, "spread": "0.19 eV (14%)"}, "vibrations": "calculated", "desorption": {"log10_prefactor_per_second_at_250_C": 17.6, "log10_rate_constant_per_second": {"r²SCAN+rVV10": [2.8, 5.7, 7.6], "rev-vdW-DF2": [5.0, 7.5, 9.1], "optB88-vdW": [3.2, 6.0, 7.9], "spread": [2.2, 1.8]}}}, "fastest_reaction_by_r²SCAN+rVV10_at_250_C": {"equation": "aniline → NHPh* + H*, by N–H scission, with the H going to the face's N", "doubts": ["Some of these results are doubtful; see the notes after them."], "sort": "scission of its N–H bond at the face's N", "lengths_at_its_top_Å": {"N–H, parting": 1.37, "H–N, forming": 1.25}, "bader_charge_of_the_gas's_atoms_at_its_end_e": -0.31, "reaction_energy_eV": {"r²SCAN+rVV10": -0.71, "rev-vdW-DF2": -0.42, "optB88-vdW": -0.57, "spread": "0.29 eV (41%)"}, "vibrations": "calculated and estimated", "log10_prefactor_per_second_at_250_C": 12.7, "notes_on_the_results": {"doubts": ["By r²SCAN+rVV10 at 250 °C its H could return within a second, so its rate holds only if that H is carried off."]}}, "other_reactions": [{"equation": "aniline → C₆H₆N* + H*, by C–H scission, on the face's metal atoms", "doubts": ["Some of these results are doubtful; see the notes after them."], "r²SCAN+rVV10": {"reaction_energy_eV": -0.55}, "notes_on_the_results": {"doubts": ["Its reaction energy is that of a lower form of the product, to which no way was calculated."]}}, {"equation": "aniline → C₆H₆N* + H*, by C–H scission, with the H going to the face's N", "r²SCAN+rVV10": {"reaction_energy_eV": -0.03}, "notes_on_the_results": {"doubts": ["At 250 °C its product mostly falls back."]}}]}, "HfO₂": {"whole_molecule": {"held_by": "1 bond between its N and the face's Hf and 1 hydrogen bond between its H and the face's O", "shortest_distances_Å": {"its N to the face's Hf": 2.45, "its H to the face's O": 1.93}, "bader_charge_of_the_bound_molecule_e": 0.05, "binding_energy_eV": {"r²SCAN+rVV10": -1.4, "rev-vdW-DF2": -1.18, "optB88-vdW": -1.42, "HSE06-D3(BJ)": -1.54}, "vibrations": "calculated", "desorption": {"log10_prefactor_per_second_at_250_C": 18.3, "log10_rate_constant_per_second": {"r²SCAN+rVV10": [6.0, 8.0], "rev-vdW-DF2": [5.7, 8.1, 9.7], "optB88-vdW": [2.8, 5.8, 7.8], "HSE06-D3(BJ)": [1.4, 6.9], "ωB97M-V": [1.9, 7.2]}}}, "fastest_reaction_by_r²SCAN+rVV10_at_250_C": {"equation": "OH* + aniline → NHPh* + H₂O", "sort": "condensation of its N–H with the face's O–H group", "lengths_at_its_top_Å": {"N–H, parting": 1.44, "H–O, forming": 1.11, "Hf–N, forming": 2.28}, "reaction_energy_with_the_by_product_in_the_gas_eV": {"r²SCAN+rVV10": 0.28, "rev-vdW-DF2": 0.39, "optB88-vdW": 0.29, "HSE06-D3(BJ)": 0.1, "ωB97M-V": 0.25, "spread": "0.29 eV (104%)"}, "desorption_barrier_of_the_by_product_eV": {"r²SCAN+rVV10": 0.63, "rev-vdW-DF2": 0.58, "optB88-vdW": 0.65, "HSE06-D3(BJ)": 0.58, "ωB97M-V": 0.6, "spread": "0.07 eV (11%)"}, "vibrations": "calculated", "log10_prefactor_per_second_at_250_C": 13.2}, "other_reactions": [{"equation": "aniline → aniline*, which only swaps a proton with the face", "doubts": ["Some of these results are doubtful; see the notes after them."], "r²SCAN+rVV10": {"reaction_energy_eV": -1.37}, "notes_on_the_results": {"doubts": ["At 250 °C its product mostly falls back.", "Its saddle is very loose, or another motion's.", "Bonds other than its own changed too, and the energies include that.", "Its product is the whole molecule again, so its energy is no scission's, and its rate is only that of the swap."]}}]}}, "inhibitor_layers": {"TiN(100)": {"form": "a layer of C₆H₆N from aniline, held by N–Ti bonds (aniline → C₆H₆N* + ½ H₂)", "doubts": ["Some of these results are doubtful; see the notes after them."], "molecules_in_the_cell": 8, "height_Å": 6.5, "bonds_to_the_face": {"N–Ti": {"for_each_molecule": 1.0, "mean_Å": 1.97}}, "share_of_the_face_hidden_from_above": 0.92, "widest_opening_from_above_Å": 0.9, "widest_opening_with_one_missing_Å": 2.0, "energy_of_adding_the_first_eV": {"r²SCAN+rVV10": -1.27, "rev-vdW-DF2": -0.99, "optB88-vdW": -1.19, "spread": "0.28 eV (22%)"}, "loss_by_H₂O": {"equation": "C₆H₆N* + H₂O → aniline + OH*", "note": "In r²SCAN+rVV10 its top is crossed far faster than this, and the rate is set by the escape of what leaves.", "reaction_energy_with_the_by_product_adsorbed_eV": {"r²SCAN+rVV10": -1.43, "rev-vdW-DF2": -1.23}, "reaction_energy_with_the_by_product_in_the_gas_eV": {"r²SCAN+rVV10": 0.3, "rev-vdW-DF2": 0.34, "optB88-vdW": 0.52, "spread": "0.22 eV (73%)"}, "the_same_with_the_product_settled_to_a_lower_form_which_the_rates_do_not_use_eV": {"r²SCAN+rVV10": 0.02, "rev-vdW-DF2": 0.1, "optB88-vdW": 0.26, "spread": "0.24 eV"}, "vibrations": "calculated"}, "notes_on_the_results": {"doubts": ["The program warned of the cell with 4 molecules (density in vacuum).", "The program warned of the cell with 5 molecules (density in vacuum).", "The program warned of the cell with 6 molecules (density in vacuum).", "The program warned of the cell with 7 molecules (density in vacuum).", "The program warned of the cell with 8 molecules (density in vacuum).", "The program warned of the cell with 9 molecules (density in vacuum).", "The program warned of the layer with a hole (density in vacuum)."]}}, "HfO₂": {"form": "a layer of C₆H₆N from aniline, held by N–Hf bonds, in place of some of the face's OH (aniline + OH* → C₆H₆N* + H₂O)", "molecules_in_the_cell": 5, "molecules_per_nm2": 4.2, "height_Å": 4.2, "bonds_to_the_face": {"N–Hf": {"for_each_molecule": 1.6, "mean_Å": 2.26}}, "share_of_the_face_hidden_from_above": 0.95, "widest_opening_from_above_Å": 1.2, "widest_opening_with_one_missing_Å": 2.3, "face's_protons_left_in_the_cell": {"O–H": 3}, "energy_of_adding_the_first_eV": {"r²SCAN+rVV10": 0.23, "rev-vdW-DF2": 0.34, "optB88-vdW": 0.24, "HSE06-D3(BJ)": 0.04, "ωB97M-V": 0.19, "spread": "0.30 eV (130%)"}, "loss_by_heat": {"equation": "C₆H₆N* + H* → aniline", "doubts": ["Some of these results are doubtful; see the notes after them."], "reaction_energy_with_the_by_product_in_the_gas_eV": {"r²SCAN+rVV10": 1.11, "rev-vdW-DF2": 0.84, "optB88-vdW": 1.06, "HSE06-D3(BJ)": 1.26, "ωB97M-V": 1.13, "spread": "0.42 eV (38%)"}, "vibrations": "calculated and estimated", "log10_rate_per_molecule_per_second": {"r²SCAN+rVV10": [4.8, 6.9], "rev-vdW-DF2": [4.3, 6.7, 8.0], "optB88-vdW": [0.9, 4.2, 6.4], "HSE06-D3(BJ)": [0.2, 5.9], "ωB97M-V": [0.3, 3.7, 6.0]}, "notes_on_the_results": {"doubts": ["A stretch of its way has no located saddle, and a higher one may lie there.", "Its top has no imaginary vibration among the atoms that were moved, so it's very flat, or needs more of the face to move.", "The layer is crowded, in that its weakest molecule gains 0.5 eV less than a lone one in r²SCAN+rVV10. Any one molecule's loss can relieve that, so a fast loss may only thin the layer."]}}, "loss_by_H₂O": {"equation": "C₆H₆N* + H₂O → aniline + OH*", "doubts": ["Some of these results are doubtful; see the notes after them."], "reaction_energy_with_the_by_product_in_the_gas_eV": {"r²SCAN+rVV10": -0.2, "rev-vdW-DF2": -0.23, "optB88-vdW": -0.03, "HSE06-D3(BJ)": 0.04, "ωB97M-V": -0.04, "spread": "0.27 eV (135%)"}, "vibrations": "calculated", "notes_on_the_results": {"doubts": ["A stretch of its way has no located saddle, and a higher one may lie there.", "One of its bonds parts where no saddle was located, so its saddle is that of another stage.", "The layer is crowded, in that its weakest molecule gains 0.5 eV less than a lone one in r²SCAN+rVV10. Any one molecule's loss can relieve that, so a fast loss may only thin the layer."]}}, "notes_on_the_results": {"doubts": ["At 200 °C, with the inhibitor at 100 Pa and what it gives off at 0.1 Pa, this layer's free energy is about 1.2 eV a cell above that of the clean face, by r²SCAN+rVV10 and a lone molecule's thermal terms. So it would fill only with more of the inhibitor, or less of that gas."]}}}, "precursor_on_a_full_layer": {"TiN(100)": {"cell": "1.78 nm², with 264 atoms in the slab and its layer, 2×2 k-points and a cutoff of 510 eV", "whole_molecule": {"held_by": "bonding of its Zr to an inhibitor's C", "shortest_distances_Å": {"its Zr to an inhibitor's C": 2.89}, "height_of_its_Zr_above_the_undisturbed_layer's_highest_heavy_atom_Å": 2.5, "bader_charge_of_the_bound_molecule_e": -0.07, "binding_energy_eV": {"r²SCAN+rVV10": -0.42, "rev-vdW-DF2": -0.28, "optB88-vdW": -0.47, "spread": "0.19 eV (45%)"}, "vibrations": "estimated", "desorption": {"log10_rate_constant_per_second": {"r²SCAN+rVV10": ["at once", "at once", "at once"], "rev-vdW-DF2": ["at once", "at once", "at once"], "optB88-vdW": ["at once", "at once", "at once"]}}}}, "HfO₂": {"note": "These take the layer as given, though r²SCAN+rVV10 doesn't show it to stay at 150 or 250 or 350 °C.", "not_searched": ["The clean face's reaction ZrCl₄ → ZrCl₃* + Cl* wasn't searched here."], "whole_molecule": {"held_by": "bonding of its Zr to an inhibitor's C", "shortest_distances_Å": {"its Zr to an inhibitor's C": 2.77}, "height_of_its_Zr_above_the_undisturbed_layer's_highest_heavy_atom_Å": 0.4, "bader_charge_of_the_bound_molecule_e": -0.09, "binding_energy_eV": {"r²SCAN+rVV10": -0.65, "rev-vdW-DF2": -0.49, "optB88-vdW": -0.69, "HSE06-D3(BJ)": -0.71, "ωB97M-V": -0.72, "spread": "0.23 eV (35%)"}, "vibrations": "estimated", "desorption": {"log10_prefactor_per_second_at_250_C": 18.9, "log10_rate_constant_per_second": {"r²SCAN+rVV10": [10.9, 12.4, "at once"], "rev-vdW-DF2": [12.8, "at once", "at once"], "optB88-vdW": [10.5, 12.1, "at once"], "HSE06-D3(BJ)": [10.1, 11.8, 12.9], "ωB97M-V": [10.1, 11.8, 12.9], "spread": [2.7, null, null]}}}, "fastest_reaction_by_r²SCAN+rVV10_at_250_C": {"equation": "O–H* + ZrCl₄ → O–ZrCl₃* + HCl", "doubts": ["Some of these results are doubtful; see the notes after them."], "sort": "exchange of its Cl with the face's O–H", "lengths_at_its_top_Å": {"O–H, parting": 1.32, "H–Cl, forming": 1.45, "Zr–O, forming": 2.11}, "reaction_energy_with_the_by_product_in_the_gas_eV": {"r²SCAN+rVV10": -0.38, "rev-vdW-DF2": -0.11, "optB88-vdW": -0.36, "HSE06-D3(BJ)": -0.51, "ωB97M-V": -0.76, "spread": "0.65 eV (171%)"}, "desorption_barrier_of_the_by_product_eV": {"r²SCAN+rVV10": 0.27, "rev-vdW-DF2": 0.25, "optB88-vdW": 0.31, "HSE06-D3(BJ)": 0.29, "ωB97M-V": 0.26, "spread": "0.06 eV (22%)"}, "vibrations": "calculated and estimated", "log10_prefactor_per_second_at_250_C": 13.1, "notes_on_the_results": {"doubts": ["Other bonds changed too, or an inhibitor was pushed up, and the energies include that."]}}, "other_reactions": [{"equation": "[C₆H₆N]* + ZrCl₄ → Cl* + [C₆H₆N]ZrCl₃, where the inhibitor's group is in square brackets", "r²SCAN+rVV10": {"reaction_energy_with_the_by_product_in_the_gas_eV": 0.04}}]}}, "precursor_on_a_layer_with_one_molecule_missing": {"TiN(100)": {"cell": "1.78 nm², with 251 atoms in the slab and its layer, 2×2 k-points and a cutoff of 510 eV", "whole_molecule": {"held_by": "bonding of its Cl to the face's Ti and bonding of its Zr to an inhibitor's C", "shortest_distances_Å": {"its Zr to an inhibitor's C": 2.57, "its Cl to the face's Ti": 2.6}, "bader_charge_of_the_bound_molecule_e": -0.33, "binding_energy_eV": {"r²SCAN+rVV10": -1.54, "rev-vdW-DF2": -1.24, "optB88-vdW": -1.45, "spread": "0.30 eV (19%)"}, "vibrations": "estimated", "desorption": {"log10_prefactor_per_second_at_250_C": 18.2, "log10_rate_constant_per_second": {"r²SCAN+rVV10": [0.6, 4.0, 6.3], "rev-vdW-DF2": [4.3, 7.0, 8.8], "optB88-vdW": [4.9, 7.0]}}}, "fastest_reaction_by_r²SCAN+rVV10_at_250_C": {"doubts": ["Some of these results are doubtful; see the notes after them."], "sort": "scission of its Zr–Cl bond", "lengths_at_its_top_Å": {"Zr–Cl, parting": 3.12}, "vibrations": "from the clean face and estimated", "log10_prefactor_per_second_at_250_C": 13.1, "notes_on_the_results": {"doubts": ["By r²SCAN+rVV10 at 250 °C its product mostly falls back, so its rate rests on the assumed further step, and would be higher if that is quicker.", "Its saddle wasn't followed down to the reactants and the products."]}}}, "HfO₂": {"note": "These take the layer as given, though r²SCAN+rVV10 doesn't show it to stay at 150 or 250 or 350 °C.", "doubts": ["Some of these results are doubtful; see the notes after them."], "not_searched": ["The clean face's reaction ZrCl₄ → ZrCl₃* + Cl* wasn't searched here."], "whole_molecule": {"held_by": "bonding of its Zr to the face's O and bonding of its Cl to the face's Hf", "shortest_distances_Å": {"its Cl to the face's Hf": 3.13, "its Zr to the face's O": 2.13}, "height_of_its_Zr_above_the_undisturbed_layer's_highest_heavy_atom_Å": -3.8, "bader_charge_of_the_bound_molecule_e": -0.14, "binding_energy_eV": {"rev-vdW-DF2": -1.31, "optB88-vdW": -1.66, "HSE06-D3(BJ)": -1.95, "ωB97M-V": -2.09}, "vibrations": "estimated", "desorption": {"log10_prefactor_per_second_at_250_C": 18.1, "log10_rate_constant_per_second": {"r²SCAN+rVV10": [-1.8, 2.0, 4.6], "rev-vdW-DF2": [2.8, 5.7, 7.7], "optB88-vdW": [-1.4, 2.4, 4.9], "HSE06-D3(BJ)": [-4.8, -0.4, 2.5], "ωB97M-V": [-6.4]}}}, "fastest_reaction_by_r²SCAN+rVV10_at_250_C": {"doubts": ["Some of these results are doubtful; see the notes after them."], "sort": "exchange of its Cl with the face's O–H", "lengths_at_its_top_Å": {"O–H, parting": 1.8, "H–Cl, forming": 1.34, "Zr–O, forming": 2.1}, "reaction_energy_with_the_by_product_in_the_gas_eV": {"r²SCAN+rVV10": -0.96, "rev-vdW-DF2": -0.69, "optB88-vdW": -0.9, "HSE06-D3(BJ)": -1.2, "ωB97M-V": -1.26, "spread": "0.57 eV (59%)"}, "desorption_barrier_of_the_by_product_eV": "The products lie under 0.1 eV higher apart than where the path ended, which may be a strained state.", "vibrations": "calculated and estimated", "log10_prefactor_per_second_at_250_C": 13.1, "notes_on_the_results": {"doubts": ["Other bonds changed too, or an inhibitor was pushed up, and the energies include that."]}}, "notes_on_the_results": {"doubts": ["Other bonds changed too, or an inhibitor was pushed up, and the energies include that."]}}}, "comparison": {"about": "These are calculated steps on ideal slabs, and no forecast of whether or where a film grows, even where the methods agree. A rule that we built on such steps called 22 of 50 published cases of selective deposition rightly (44%), where always saying “no selectivity” gets 25. What follows comes from the same states as the rates above. The precursor's uptake is how often an empty site gains it for at least a second. Where the bound molecule stays that long, every collision is assumed to count, less any that a calculated saddle before that state turns back. Otherwise it's the collisions times the chance of its likeliest reaction that leaves its central atom there. It has a range where a product can fall back or carry that atom off, or where the whole molecule, if it ignored its neighbours, would fill most sites but leaves within a second, as the further step that uses that state up takes a second or no time. Where r²SCAN+rVV10 has a by-product leave within that second, its calculated exit is the further step, and gives no range. By our own criterion the inhibitor stays where a lone molecule takes the layer's form within 100 s at 100 Pa, and then can't return to the gas within a second. A form that loses an H to a metal, or an acidic one to a bare metallic nitride's N or a metal's adsorbed O (whose hop to the metal is assumed), stays instead unless it's over 0.2 eV uphill in free energy, with that H adsorbed or gone as H₂ at 0.1 Pa, and always where we lack the H's energy. The layer is then taken to be complete, unless heat removes one of its molecules, or takes one over the top of a scission on a metal (other than a β hydrogen's), within a second, which may only thin it, and the precursor then has no rate. Nor has it where a form that wouldn't last crosses such a top, or loses one of two fragments other than H, sooner than it returns to the gas. Otherwise, where no form stays the surface is taken to be clean, though a few molecules may still break there, and where only another form does, whose layer wasn't calculated, the precursor has no rate. A layer is full by our own cut-off on what a further molecule gains, and a missing molecule's site is as it was before the inhibitor came. Further bonds, cross-links and reactions of a molecule's leftover ligands are left out, and only a few sorts of loss were searched. A form that has given off a by-product is assumed not to return, though on a hydroxylated oxide it might, by taking a neighbouring OH's proton.", "the_inhibitor's_fate": {"TiN(100)": {"note": "These leave out its decomposition, which has no calculated rate.", "r²SCAN+rVV10": ["stays unless it decomposes", "stays unless it decomposes", "stays unless it decomposes"], "rev-vdW-DF2": ["stays unless it decomposes", "stays unless it decomposes", "stays unless it decomposes"], "optB88-vdW": ["stays unless it decomposes", "stays unless it decomposes", "stays unless it decomposes"]}, "HfO₂": {"r²SCAN+rVV10": ["thins or decomposes", "thins or decomposes", "thins or decomposes"], "rev-vdW-DF2": ["thins or decomposes", "thins or decomposes", "thins or decomposes"], "optB88-vdW": ["thins or decomposes", "thins or decomposes", "thins or decomposes"], "HSE06-D3(BJ)": ["thins or decomposes", "thins or decomposes", "thins or decomposes"], "ωB97M-V": ["reacts too slowly to stay", "thins or decomposes", "thins or decomposes"]}}, "log10_of_the_precursor's_uptake_on_TiN(100)_over_that_on_HfO₂": {"without the inhibitor": {"r²SCAN+rVV10": [0.0, 0.0, 0.0], "rev-vdW-DF2": [0.0, 0.0, 0.0], "optB88-vdW": [0.0, 0.0, 0.0], "spread": [0.0, 0.0, 0.0]}}, "at_250_C": {"without the inhibitor": "By r²SCAN+rVV10, on TiN(100) the precursor binds by 3.9 eV and stays, and is assumed to be taken up at every collision, which is an upper limit, as any barrier on its way in is left out. On HfO₂ the precursor binds by 2.7 eV and stays, and is assumed to be taken up at every collision, which is an upper limit, as any barrier on its way in is left out. Its calculated uptake is within tenfold on the two by all 3 methods. It's over 1 s⁻¹ on both by all 3 methods."}}, "run_times": {"about": "Measured hours of all the calculations that this pair draws on, most of which other records share. A card is a GPU.", "programs": ["dft", "dft", "PET-MAD-S 1.6.0", "simple-dftd3 1.7"], "r²SCAN+rVV10": {"core_hours": 1485.42}, "rev-vdW-DF2": {"core_hours": 200.23}, "optB88-vdW": {"core_hours": 188.37}, "HSE06-D3(BJ)": {"core_hours": 103.88, "card_hours": 0.14}, "ωB97M-V": {"core_hours": 386.88, "card_hours": 0.29}, "searches, and other runs": {"core_hours": 868.98, "card_hours": 0.33}}}